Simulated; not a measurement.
{"formula": "Cd4SeS3", "space_group": "Pmn2_1", "property": "Seebeck coefficient against doping and temperature", "of": {"carriers": "electrons"}, "method": {"name": "Boltzmann equation at a constant relaxation time, on r²SCAN's bands with spin–orbit coupling and without rVV10", "program": "The DFT code and BoltzTraP2 26.3.1", "known_error": "In our only tests with gaps over 1 eV in r²SCAN, on three oxides and TiCoSb, whose gaps reach 2.2 eV, it fell short of all 14 measured coefficients, typically by a third. Our checks add no k-points between the lines that a note describes, so a value can occasionally be off by several times what they show, above all where many bands cross near an edge, as in a supercell."}, "notes": ["Each mass is that of one parabolic band with as many electrons and the same conductivity or Seebeck coefficient.", "The values without an axis are for grains of all orientations side by side.", "While one sign of carrier conducts, the coefficient depends on how the relaxation time changes with energy, and not on its length. The second set of values has scattering in proportion to the density of states, which in doped crystals missed measurements by more, nearly always falling short, and sometimes had the wrong sign.", "The highest power factor is sought among the dopings of 10¹⁷ to 10²¹ per cm³ that give the coefficient the carriers' own sign, and leave the Fermi level within 0.5 eV of the gap.", "Doping only moves the Fermi level in the static crystal's bands, which is crude at 10²¹ per cm³. Phonon drag and polarons are left out, and whether the crystal can be so doped or so heated isn't calculated.", "The remaining notes are on the crystal's structure and ground state.", "The gap in r²SCAN+rVV10 is typically 20 to 30% too narrow, by our tests."], "values": {"net_doping_per_cm3": [1e+18, 1e+19, 1e+20, 1e+21], "seebeck_coefficient_microvolt_per_K": {"300 K": [-250, -92, -25, null], "600 K": [-341, -160, -50, null], "900 K": [-397, -209, -74, null]}, "seebeck_coefficient_with_scattering_by_density_of_states_microvolt_per_K": {"300 K": [null, null, -8, null], "600 K": [-287, -111, -17, null], "900 K": [-338, -152, -29, null]}, "seebeck_coefficient_by_axis_microvolt_per_K": {"a": {"300 K": [null, null, -25, null], "600 K": [-341, -160, -50, null], "900 K": [-397, -209, -74, null]}, "b": {"300 K": [-250, -92, -25, null], "600 K": [-341, -160, -50, null], "900 K": [-397, -209, -74, null]}, "c": {"300 K": [-251, -92, -25, null], "600 K": [-341, -160, -50, null], "900 K": [-398, -210, -74, null]}}, "conductivity_over_relaxation_time_1e18_per_ohm_m_s": {"300 K": [0.18, 1.7, 12, null], "600 K": [0.17, 1.6, 12, null], "900 K": [0.16, 1.5, 12, null]}, "conductivity_over_relaxation_time_by_axis_1e18_per_ohm_m_s": {"a": {"300 K": [null, 1.6, 12, null], "600 K": [0.16, 1.6, 12, null], "900 K": [0.15, 1.5, 11, null]}, "b": {"300 K": [0.18, 1.6, 12, null], "600 K": [0.16, 1.6, 12, null], "900 K": [0.15, 1.5, 11, null]}, "c": {"300 K": [0.19, 1.8, 13, null], "600 K": [0.18, 1.7, 13, null], "900 K": [0.17, 1.6, 13, null]}}, "undoped_seebeck_coefficient_microvolt_per_K": {"900 K": -640}, "undoped_seebeck_coefficient_with_scattering_by_density_of_states_microvolt_per_K": {"900 K": -818}, "undoped_seebeck_coefficient_by_axis_microvolt_per_K": {"a": {"900 K": -622}, "b": {"900 K": -634}, "c": {"900 K": -664}}, "undoped_conductivity_over_relaxation_time_1e18_per_ohm_m_s": {"900 K": 0.00061}, "undoped_conductivity_over_relaxation_time_by_axis_1e18_per_ohm_m_s": {"a": {"900 K": 0.0006}, "b": {"900 K": 0.0006}, "c": {"900 K": 0.00064}}, "undoped_carriers_of_each_sign_per_cm3": {"900 K": 3500000000000000.0}, "fermi_level_above_the_conduction_band_bottom_eV": {"300 K": [0.0, 0.1, 0.42, null], "600 K": [-0.07, 0.08, 0.42, null], "900 K": [-0.16, 0.04, 0.4, null]}, "conductivity_mass_in_electron_masses": {"300 K": [0.16, 0.17, 0.23, null], "600 K": [0.17, 0.18, 0.23, null], "900 K": [0.18, 0.19, 0.24, null]}, "seebeck_mass_in_electron_masses": {"300 K": [0.15, 0.15, 0.18, null], "600 K": [0.15, 0.16, 0.18, null], "900 K": [0.16, 0.16, 0.18, null]}, "highest_power_factor_over_relaxation_time_1e10_W_per_m_K2_s": {"300 K": 1.5, "600 K": 4.2, "900 K": 7.5}, "doping_at_that_power_factor_per_cm3": {"300 K": 5e+18, "600 K": 1e+19, "900 K": 3e+19}, "seebeck_coefficient_at_that_power_factor_microvolt_per_K": {"300 K": -137, "600 K": -135, "900 K": -135}, "gap_of_these_bands_eV": 1.48}, "structure": {"cell": {"a": 8.371, "b": 7.25, "c": 6.812}, "sites": [["Cd", "2a", 0, 0.163, 0], ["Cd", "2a", 0, 0.8217, 0.4838], ["Cd", "4b", 0.2439, 0.6624, 0.9828], ["Se", "2a", 0, 0.1649, 0.6116], ["S", "2a", 0, 0.8295, 0.1113], ["S", "4b", 0.2491, 0.3342, 0.1104]], "relaxed_in": "r²SCAN+rVV10", "starting_structure": "a calculated one from the Alexandria database"}, "ground_state": {"method": "r²SCAN+rVV10", "program": "dft", "energy_above_hull_meV_per_atom": 2, "magnetic_order": "none"}, "notes_on_the_results": {"notes": ["The bands have a gap of 1.48 eV, against a gap of 1.52 eV without spin–orbit coupling.", "Within 0.3 eV of their bottom, the conduction bands have minima at Γ (one valley).", "The sums count the calculated bands' states within 1.2 eV of the band edges, with BoltzTraP2's limit on the Fermi function's argument (fd._FD_XMAX) set to 60. For the second set, our script finds the mean squared velocity at each energy in bins of 0.005 meV, on up to eight randomly shifted k-meshes.", "BoltzTraP2 interpolated the bands from 412 k-points that symmetry leaves distinct, and misses further points near the edges by about 1 meV. The crystal's lattice planes lie up to 8.4 Å apart, so each k-point near a band edge was put on a line of 12 across the zone, at right angles to those planes. As a check, the sums were repeated with lines of half as many, and with a Fourier series that is smoother from one line to the next, each time with other random shifts. That changes the given tables of Seebeck coefficients and conductivities by 5% or less, with a coefficient's size taken as at least 86 μV/K and at most 500. Any that it changes by over 5%, or doesn't give, is null, as is an axis's coefficient wherever its conductivity is. So is any mass or power factor that rests on one, or itself changes by over 10%, or whose best doping isn't settled.", "The undoped values hang on the gap, and the coefficient above all on the assumption that electrons and holes have the same relaxation time. At 900 K they hold only for a perfect crystal, since a real one's defects can outnumber so few carriers. At 300 and 600 K so few carriers cross the gap that they aren't given.", "A Seebeck coefficient is also null where the Fermi level would lie over 0.5 eV beyond the gap, which wasn't calculated."]}, "run_times": {"this_property": ["r²SCAN single point, 2 runs (16 atoms): 15 s (24 k-points) and 40 s (96 k-points) on 4 vCPUs (AMD EPYC).", "r²SCAN single point with band energies (16 atoms, 24 k-points, bands at 72 k-points): 18 s on 16 vCPUs (AMD EPYC).", "r²SCAN single point with band energies (16 atoms, 24 k-points, bands at 5 k-points): 21 s on 4 vCPUs (AMD EPYC).", "r²SCAN+SOC single point with band energies, 4 runs (16 atoms, 24 k-points): from 40 s (bands at 21 k-points) to 3.7 min (bands at 55 k-points) on 16 vCPUs (Intel Xeon), summing to 6.2 min.", "r²SCAN+SOC single point with band energies, 2 runs (16 atoms, 24 k-points): 3.0 min (bands at 154 k-points) and 3.2 min (bands at 153 k-points) on 16 vCPUs (Intel Xeon).", "BoltzTraP2, band interpolation and Boltzmann transport, 3 runs (16 atoms, 18 bands): from 10 s to 23 s (both of those: 412 irreducible k-points) on 4 vCPUs (AMD EPYC), summing to 54 s.", "BoltzTraP2, band interpolation and search for valleys (16 atoms, 18 bands, 111 irreducible k-points): 5 s on 4 vCPUs (AMD EPYC).", "Together these used 3.6 vCPU-hours."]}}